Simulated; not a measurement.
{"formula": "SrYNi2Ge4", "space_group": "Amm2", "property": "relaxed structure and formation energy", "method": {"name": "r²SCAN", "program": "dft", "known_error": "On alloys and other crystals with few anions or none in our tests, it missed measured formation enthalpies by 0.05 eV per atom and volumes by 1.5% on average. Its competing phases and elements may have used any of our builds. Put on one zero, their energies agreed within 0.13 meV per atom in nine of ten, but about one magnetic run in fifty ended in another state."}, "notes": ["A learned potential took the relaxation's first steps, and DFT finished it. No distortion of lower symmetry was looked for, except any that an order of spins or orbitals brings, so the crystal may be unstable against one.", "The hull is built from a list of measured and predicted phases of these elements, in the same method. Most of those were relaxed by a learned potential and then loosely by DFT, which in a few left the potential's cell as it was.", "In our tests the cohesive energies of 22 transition metals missed by 0.4 eV per atom on average, and a compound carries its elements' errors in proportion.", "The states at the Fermi level are averaged over about 0.1 eV.", "A label such as Ni1 counts that element's sites, in the structure's order.", "Our list of phases has no other structure of this formula, so none was compared."], "structure": {"cell": {"a": 4.129, "b": 4.238, "c": 16.995}, "sites": [["Sr", "2a", 0, 0, 0], ["Y", "2b", 0.5, 0, 0.2183], ["Ni", "2a", 0, 0, 0.7855], ["Ni", "2b", 0.5, 0, 0.4238], ["Ge", "2a", 0, 0, 0.3549], ["Ge", "2a", 0, 0, 0.6518], ["Ge", "2b", 0.5, 0, 0.566], ["Ge", "2b", 0.5, 0, 0.8545]], "relaxed_in": "r²SCAN", "before_relaxation": {"source": "a calculated one from the Open Quantum Materials Database", "space_group": "Amm2", "cell": {"a": 4.172, "b": 4.246, "c": 17.102}, "sites": [["Sr", "2a", 0, 0, 0], ["Y", "2b", 0.5, 0, 0.2167], ["Ni", "2a", 0, 0, 0.7851], ["Ni", "2b", 0.5, 0, 0.4237], ["Ge", "2a", 0, 0, 0.3546], ["Ge", "2a", 0, 0, 0.6515], ["Ge", "2b", 0.5, 0, 0.5656], ["Ge", "2b", 0.5, 0, 0.8532]]}}, "values": {"formation_energy_eV_per_atom": -0.642, "energy_above_hull_meV_per_atom": 20, "cohesive_energy_eV_per_atom": 4.48, "band_gap_eV": 0.0, "states_at_fermi_level_per_eV_per_atom": 0.37, "unenhanced_sommerfeld_coefficient_mJ_per_K2_per_mol_of_atoms": 0.88, "density_g_per_cm3": 6.53, "volume_Å3_per_atom": 18.59, "magnetic_order": "none", "dimensions_of_bonding": 3, "is_polar": true, "nearest_neighbours_Å": {"Ni–Ge": 2.27, "Y–Ge": 3.11, "Sr–Ge": 3.16}, "neighbours": {"Sr": "10 Ge at 3.16 to 3.34 Å and 4 Ni at 3.23 Å", "Y": "10 Ge at 3.11 to 3.35 Å and 4 Ni at 3.17 Å", "Ni1": "5 Ge (1 at 2.27, 2 at 2.37 and 2 at 2.43 Å) and 4 Y at 3.17 Å", "Ni2": "5 Ge (2 at 2.37 and 3 at 2.42 Å) and 4 Sr at 3.23 Å", "Ge1 and Ge4": "4 Ni at 2.37 to 2.43 Å, 4 Ge at 2.96 Å, 2 Y at 3.11 to 3.14 Å and 2 Sr at 3.22 to 3.25 Å", "Ge2": "1 Ni at 2.27 Å, 2 Ge at 2.53 Å, 4 Y at 3.17 Å and 2 Sr at 3.34 Å", "Ge3": "1 Ni at 2.42 Å, 2 Ge at 2.53 Å, 4 Sr at 3.16 Å and 2 Y at 3.35 Å"}, "shortest_distances_of_other_pairs_Å": {"Ni–Ni": 3.78}, "lowest_mixture_of_other_formulas": [{"formula": "YNi2Ge2", "space_group": "I4/mmm", "share_of_atoms": 0.625, "formation_energy_eV_per_atom": -0.717, "structure_is_from": "the Materials Project"}, {"formula": "SrGe2", "space_group": "P-3m1", "share_of_atoms": 0.375, "formation_energy_eV_per_atom": -0.572, "structure_is_from": "the Materials Project"}], "energy_above_that_mixture_meV_per_atom": 20}, "notes_on_the_results": {"notes": ["The formation energy is relative to fcc Sr (ferromagnetic in r²SCAN, unlike the real metal; the moments lower that metal by about 8 meV per Sr atom), hcp Y (ferromagnetic in r²SCAN, unlike the real metal; the moments lower that metal by about 40 meV per Y atom), ferromagnetic fcc Ni and diamond Ge.", "No lower state came from starting with parallel or opposed spins."]}, "run_times": {"relaxation_and_ground_state": ["The learned potential PET-OMat, first guess at the structure, which DFT may not use (8 atoms): 8 s on 4 vCPUs (AMD EPYC).", "r²SCAN single point, 8 runs (8 atoms): from 13 s (288 k-points, light settings) to 29 s (576 k-points) on 4 vCPUs (AMD EPYC), summing to 2.8 min.", "r²SCAN single point, 4 runs (16 atoms, spin-polarised, light settings): from 24 s (140 k-points) to 43 s (144 k-points) on 16 vCPUs (AMD EPYC), summing to 2.1 min.", "r²SCAN relaxation (8 atoms, 280 k-points, 6 steps): 13 s on 16 vCPUs (AMD EPYC).", "r²SCAN single point with band energies (8 atoms, 320 k-points, bands at 258 k-points): 23 s on 16 vCPUs (AMD EPYC).", "Together these used 55 vCPU-minutes."]}}